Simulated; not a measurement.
{"formula": "PdPtAu2", "space_group": "P4/mmm", "property": "relaxed structure and formation energy", "method": {"name": "r²SCAN", "program": "our DFT code", "known_error": "On alloys and other crystals with few anions or none in our tests, it missed measured formation enthalpies by 0.05 eV per atom and volumes by 1.5% on average. Its competing phases and elements may have used any of our builds. Put on one zero, their energies agreed within 0.13 meV per atom in nine of ten, but about one magnetic run in fifty ended in another state."}, "notes": ["A learned potential took the relaxation's first steps, and DFT finished it. No distortion of lower symmetry was looked for, except any that an order of spins or orbitals brings, so the crystal may be unstable against one.", "The values with spin–orbit coupling rest on a further run, with no atom moved. All the others leave it out. In our tests on six compounds, our DFT code and VASP differed by 0.01 eV per atom on average in the coupling's effect on the formation energy.", "The hull is built from a list of measured and predicted phases of these elements, in the same method. Most of those were relaxed by a learned potential and then loosely by DFT, which in a few left the potential's cell as it was.", "In our tests the cohesive energies of 22 transition metals missed by 0.4 eV per atom on average, and a compound carries its elements' errors in proportion.", "The states at the Fermi level are averaged over about 0.1 eV.", "The formation energy is relative to fcc Pd (ferromagnetic in r²SCAN, unlike the real metal; the moments lower that metal by about 10 meV per Pd atom), fcc Pt and fcc Au.", "Our list of phases has no other structure of this formula, so none was compared."], "structure": {"cell": {"a": 4.019, "c": 4.019}, "sites": [["Pd", "1a", 0, 0, 0], ["Pt", "1c", 0.5, 0.5, 0], ["Au", "2e", 0, 0.5, 0.5]], "relaxed_in": "r²SCAN", "before_relaxation": {"source": "a calculated one from the Alexandria database", "space_group": "P4/mmm", "cell": {"a": 4.107, "c": 3.964}, "sites": [["Pd", "1a", 0, 0, 0], ["Pt", "1c", 0.5, 0.5, 0], ["Au", "2e", 0, 0.5, 0.5]]}}, "values": {"formation_energy_eV_per_atom": -0.012, "energy_above_hull_meV_per_atom": 66, "cohesive_energy_eV_per_atom": 4.17, "band_gap_eV": 0.0, "states_at_fermi_level_per_eV_per_atom": 0.66, "unenhanced_sommerfeld_coefficient_mJ_per_K2_per_mol_of_atoms": 1.56, "density_g_per_cm3": 17.79, "volume_Å3_per_atom": 16.23, "magnetic_order": "none", "formation_energy_with_spin_orbit_eV_per_atom": -0.023, "band_gap_with_spin_orbit_eV": 0.0, "states_at_fermi_level_with_spin_orbit_per_eV_per_atom": 0.65, "dimensions_of_bonding": 3, "is_polar": false, "nearest_neighbours_Å": {"Au–Au": 2.84, "Pd–Pt": 2.84}, "neighbours": {"Pd": "4 Pt at 2.84 Å and 8 Au at 2.84 Å [cuboctahedron]", "Pt": "4 Pd at 2.84 Å and 8 Au at 2.84 Å [cuboctahedron]", "Au": "4 Au at 2.84 Å, 4 Pd at 2.84 Å and 4 Pt at 2.84 Å [cuboctahedron]"}, "lowest_mixture_of_other_formulas": [{"formula": "Pd4Au7", "space_group": "P-1", "share_of_atoms": 0.5, "formation_energy_eV_per_atom": -0.107, "structure_is_by_analogy": true}, {"formula": "Pd3Au8", "space_group": "C2/m", "share_of_atoms": 0.25, "formation_energy_eV_per_atom": -0.099, "structure_is_from": "Alexandria"}, {"formula": "Pt", "share_of_atoms": 0.25}], "energy_above_that_mixture_meV_per_atom": 66}, "notes_on_the_results": {"notes": ["No lower state came from starting with parallel or opposed spins."]}, "run_times": {"relaxation_and_ground_state": ["The learned potential PET-MAD, first guess at the structure, which DFT may not use (4 atoms): 14 s on 4 vCPUs (Intel Xeon).", "Our DFT code, r²SCAN single point, 9 runs: from 7 s (4 atoms, 432 k-points, light settings) to 21 s (8 atoms, 216 k-points, spin-polarised, light settings) on 4 vCPUs (Intel Xeon), summing to 1.9 min.", "Our DFT code, r²SCAN relaxation (4 atoms, 588 k-points, 7 steps): 18 s on 4 vCPUs (Intel Xeon).", "Our DFT code, r²SCAN relaxation (4 atoms, 3,168 k-points, 6 steps): 37 s on 16 vCPUs (Intel Xeon).", "Our DFT code, r²SCAN single point with band energies (4 atoms, 686 k-points, bands at 292 k-points): 20 s on 4 vCPUs (Intel Xeon).", "Our DFT code, r²SCAN single point with density of states (4 atoms, 2,000 k-points): 16 s on 4 vCPUs (Intel Xeon).", "Our DFT code, r²SCAN+SOC single point with density of states (4 atoms, 2,000 k-points): 28 s on 16 vCPUs (Intel Xeon).", "Together these used 30 vCPU-minutes."]}}